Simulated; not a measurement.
{"formula": "CeAl2", "space_group": "Fd-3m", "property": "relaxed structure and ground state", "method": {"name": "PBEsol", "program": "dft", "in_general": "The crystal is relaxed with density functional theory in a plane-wave PAW code, using PBEsol, a GGA functional, with spin. DFT starts from a learned potential's guess (PET-MAD or PET-OMat) where that lies near the starting structure, and from the starting structure too where the guess goes far. A few collinear magnetic orders are tried wherever a moment survives, and the relaxation keeps the starting symmetry unless such an order lowers it. All this is at 0 K, for perfectly ordered crystals, without zero-point energy, spin–orbit coupling, a Hubbard U or long-range dispersion forces."}, "notes": ["Ce's 4f electrons are in the valence. Functionals often place such levels poorly, and we haven't tested PBEsol on them."], "values": {"volume_Å3_per_atom": 20.29, "density_g_per_cm3": 5.29, "formation_energy_eV_per_atom": -0.421, "band_gap_eV": 0.0, "magnetic_order": "ferromagnetic", "net_spin_moment_μB_per_formula_unit": 0.8, "largest_atomic_spin_moment_μB": 0.65}, "structure": {"origin_choice": 2, "cell": {"a": 7.868}, "sites": [["Ce", "8a", 0.125, 0.125, 0.125], ["Al", "16d", 0.5, 0.5, 0.5]], "relaxed_in": "PBEsol", "starting_structure": "a measured one from the Crystallography Open Database", "before_relaxation": {"space_group": "Fd-3m", "origin_choice": 2, "cell": {"a": 8.05}, "sites": [["Ce", "8a", 0.125, 0.125, 0.125], ["Al", "16d", 0.5, 0.5, 0.5]]}}, "measured": ["Measured at an unlisted temperature: a = 8.050 Å (Lees and Coles, Journal of Magnetism and Magnetic Materials 116, 386, 1992; COD 1540243). The relaxed volume is 6.6% smaller."], "notes_on_the_results": {"notes": ["Relaxed CeAl₂: space group Fd-3m, 6 atoms in the primitive cell, 20.29 Å³ per atom, 5.29 g/cm³", "Neighbours: Ce has 12 Al at 3.26 Å and 4 Ce at 3.41 Å. Al has 6 Al at 2.78 Å and 6 Ce at 3.26 Å [icosahedron].", "Formation energy: −0.421 eV per atom, from fcc Ce (space group Fm-3m) and fcc Al (space group Fm-3m).", "Magnetism: ferromagnetic, with a net moment of 0.80 μB per formula unit (μ₀M = 0.153 T). The moments within atomic spheres, whose radii are about 0.4 of each atom's shortest bond and so grow with it, are Ce 0.65 μB.", "This is the lowest state found from seven collinear starts. On the structure relaxed from parallel spins, rougher runs with fewer k-points give the states these energies in meV per Ce, by the share of Ce–Ce pairs that are opposed: parallel, 0; 1/4 at 3.41 Å and 7/12 at 6.52 Å (0.4 μB on Ce), +11.7; 1/4 at 3.41 Å and 3/4 at 6.52 Å (0.4 μB on Ce), +11.9; half at 3.41 Å and half at 6.52 Å (0.3 μB on Ce), +12.7. With the full k-points, and relaxed only where that promised a gain, the best other state lies 10.9 meV per Ce higher. The list leaves out the state without moments, which lies at +13.2.", "Band gap (PBEsol): none, so it is a metal. The density of states at the Fermi level, averaged over about 0.1 eV, is 1.93 per eV per atom. Its spin polarisation is 51%, in favour of the majority spin."]}, "run_times": {"this_calculation": ["PBEsol single point, 12 runs: from 5 s (6 atoms, 7×7×7 k-mesh, light settings) to 63 s (12 atoms, 256 k-points, spin-polarised, light settings) on 4 vCPUs (Intel Xeon), summing to 5.7 min.", "PBEsol single point, 3 runs (spin-polarised): from 75 s (24 atoms, 108 k-points, light settings) to 3.6 min (12 atoms, 512 k-points) on 16 vCPUs (Intel Xeon), summing to 6.3 min.", "PBEsol relaxation (6 atoms, 7×7×7 k-mesh, spin-polarised, 4 steps): 37 s on 4 vCPUs (Intel Xeon).", "PBEsol single point with band energies (6 atoms, 1,024 k-points, bands at 72 k-points, spin-polarised): 33 s on 4 vCPUs (Intel Xeon).", "Together these used 2.1 vCPU-hours."]}}